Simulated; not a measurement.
{"formula": "Sn2GeS4", "space_group": "P2_1/m", "property": "orbital make-up of the electronic states", "method": {"name": "r²SCAN+rVV10, with Löwdin's projections of the states", "program": "our DFT code", "known_error": "In our tests on 61 crystals, our DFT code and VASP agreed within 0.05 eV on a centre and 1 point on a share nine times in ten, but another choice of orbitals often changes a share by 10 to 60% of itself, and typically moves a centre by 0.1 eV, or by 0.3 for an early metal's d and 0.7 for a metal's p."}, "notes": ["Our DFT code projects the states on free atoms' orbitals, made orthogonal by Löwdin's method, and our own script averages over energy, so counts and shares are approximate.", "A shell's centre is the mean energy of the middle 80% of its filled states, over all its element's atoms, and its marks are the means around their 10% and 90% points. Its count includes its share of the bonds, so a formally empty shell has one too.", "Energies are from the valence-band top, and states are counted down to −17 eV. A shell may have gaps between its marks, so its centre is a mean and needn't be a level. Weight in a distant band can pull a mark far out, and the centre too.", "The shares of the highest filled and the lowest empty state are means over any states that are degenerate with them. Those within 0.3 eV can differ, since a flatter band nearby can outweigh that state.", "The rest of the states lies in shells that aren't named, such as most elements' outer s, or in no orbital, as between the atoms.", "These states are calculated without spin–orbit coupling, which would split Sn 5p.", "The remaining notes are on the crystal's structure and ground state.", "The gap in r²SCAN+rVV10 is typically 20 to 30% too narrow, by our tests."], "values": {"filled_shells": {"Sn 5s": {"electrons_per_atom": 1.9, "centre_eV": -5.17, "lower_mark_eV": -8.2, "upper_mark_eV": -0.6}, "Sn 5p": {"electrons_per_atom": 1.6, "centre_eV": null, "lower_mark_eV": null, "upper_mark_eV": -0.9}, "Ge 4s": {"electrons_per_atom": 1.2, "centre_eV": -10.37, "lower_mark_eV": -14.6, "upper_mark_eV": -6.4}, "Ge 4p": {"electrons_per_atom": 2.2, "centre_eV": null, "lower_mark_eV": null, "upper_mark_eV": -2.8}, "S 3p": {"electrons_per_atom": 4.6, "centre_eV": -2.6, "lower_mark_eV": -6.0, "upper_mark_eV": -0.8}}, "shares_within_0.3_eV_of_the_valence_band_top_percent": {"S 3p": 63, "Sn 5s": 23, "Sn 5p": 10, "Ge 4p": 1, "the rest": 2}, "shares_within_0.3_eV_of_the_conduction_band_bottom_percent": {"Sn 5p": 43, "S 3p": 24, "Ge 4s": 15, "Sn 5s": 5, "Ge 4p": 4, "the rest": 10}, "shares_of_the_highest_filled_state_percent": {"S 3p": 60, "Sn 5s": 27, "Sn 5p": 10, "Ge 4p": 1, "the rest": 2}, "shares_of_the_lowest_empty_state_percent": {"Sn 5p": 43, "S 3p": 24, "Ge 4s": 17, "Sn 5s": 4, "Ge 4p": 3, "the rest": 9}}, "structure": {"cell": {"a": 6.607, "b": 6.518, "c": 8.371, "beta": 107.05}, "sites": [["Sn", "2e", 0.2164, 0.25, 0.4312], ["Sn", "2e", 0.2767, 0.25, 0.9392], ["Ge", "2e", 0.6954, 0.25, 0.2841], ["S", "2e", 0.874, 0.25, 0.5521], ["S", "2e", 0.9338, 0.25, 0.1452], ["S", "4f", 0.4696, 0.5059, 0.2057]], "relaxed_in": "r²SCAN+rVV10", "starting_structure": "a calculated one from the Alexandria database"}, "ground_state": {"method": "r²SCAN+rVV10", "program": "our DFT code", "energy_above_hull_meV_per_atom": 56, "magnetic_order": "none"}, "notes_on_the_results": {"notes": ["Part of Sn 5p lies far down, among the s bands, which pull its lower mark down to −12.4 eV, and can pull its centre too, which comes out at −3.65 eV, so neither is given as a value.", "Part of Ge 4p lies far down, among the s bands, which pull its lower mark down to −13.0 eV, and can pull its centre too, which comes out at −6.93 eV, so neither is given as a value.", "The remaining notes are on the crystal's structure and ground state.", "Another structure of this formula, one built by analogy with a form of Sn₂SiS₄, in space group P2_1/c, lies 34 meV per atom below the crystal."]}, "run_times": {"this_property": ["Our DFT code, r²SCAN+rVV10 single point with density of states (14 atoms, 48 k-points, 567-point k-mesh for the density of states): 65 s on 16 vCPUs (Intel Xeon)."]}}